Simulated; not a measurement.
{"formula": "HfO2", "space_group": "P4_2/nmc", "property": "point defect", "of": {"defect": "interstitial O"}, "method": {"name": "r²SCAN supercell at one k-point, searched from several starting structures in PBEsol, corrected for its size, and set against HSE06's band edges", "program": "VASP 6.6.1, with our DFT code for the band edges and the permittivity, and pydefect 0.10.1 for the correction", "known_error": "This sort of defect wasn't checked systematically, but donors' levels deeper than 0.1 eV were 0.4 eV from measured ones on average, and anion vacancies' 0.6 eV; formation energies were 0.5 eV off for Schottky and Frenkel pairs, nearly all in halides, and a like calculation of neutral oxygen vacancies was 0.8 eV off."}, "notes": ["Charges from 0 to −2 were calculated, in a supercell of 60 atoms whose images lie 9.5 Å apart. There, at one mean-value k-point, away from Γ, VASP relaxed eight defect structures with PBEsol, and then, with r²SCAN, the best at each charge that the defect held. A relaxation stops, often at its first step in the second functional, once it is predicted to gain under 4 meV more in the first or 8 meV in the second, and that gain is counted. One that runs out of steps may have up to 50 meV left. The size correction (after Kumagai and Oba) uses a static permittivity of 17 to 174 by axis.", "Each charge's spin was chosen in PBEsol, at a k-point that splits degenerate levels, so a higher one may be the true one. Only the nearest neighbours are listed, so longer bonds may be left out.", "The remaining notes are on the crystal's structure and ground state.", "The gap in r²SCAN is typically 20 to 30% too narrow, by our tests."], "caution": "Some of these results are doubtful; see the notes after them.", "values": {"stable_charges": null, "transition_levels": null, "formation_energy_with_fermi_level_at_valence_band_top_eV": null, "formation_energy_with_fermi_level_in_mid_gap_eV": null}, "structure": {"origin_choice": 2, "cell": {"a": 3.577, "c": 5.203}, "sites": [["Hf", "2a", 0.75, 0.25, 0.75], ["O", "4d", 0.25, 0.25, 0.0539]], "relaxed_in": "r²SCAN", "starting_structure": "a calculated one from the Materials Project"}, "ground_state": {"method": "r²SCAN", "program": "our DFT code", "energy_above_hull_meV_per_atom": 48, "magnetic_order": "none"}, "notes_on_the_results": {"notes": ["The band edges are HSE06's, by our DFT code, 6.4 eV apart. Aligned by the mean electrostatic potential, HSE06's valence-band top lies 0.68 eV below r²SCAN's, and its conduction-band bottom 0.44 eV above r²SCAN's, whose gap is 5.25 eV with the supercell's settings. These values leave out spin–orbit coupling, which hardly changes the ground state's gap. Unless it is said below, a deep level stays put while those edges move, so its depth changes by that edge's shift.", "The defect's levels aren't settled, since at a charge of −2 the whole cell rearranged. Started from the same rearrangement, the perfect supercell gains nothing that matters in PBEsol, so the rearrangement is the defect's own, and reaches too far for this cell.", "The study goes on without counting those runs of the defect, so none of the numbers below is settled. That leaves no calculated state at a charge of −2, though one there may be stable. It may lie far lower, so any formation energy below may be far too high, and any charge beyond those that were calculated is a guess. As the Fermi level rises through the gap, the defect's charge goes from 0 to −1. (0/−1) lies 2.59 eV above the valence-band top and 3.78 eV below the conduction-band bottom.", "At a charge of −1, with one unpaired electron and 86% of the atoms' spin on two O, it has 2 O at 1.97 to 2.40 Å and 3 Hf at 2.09 to 2.18 Å, and one O atom has moved 1.1 Å away from it. At a charge of 0, it has 1 O at 1.50 Å.", "Formation energy, not settled: 2.41 eV with the Fermi level in mid-gap (3.01 eV at the valence-band top and −0.77 eV at the conduction-band bottom), under the conditions of growth that favour the defect most, with a chemical potential, counted from the element at 0 K, of −1.10 eV for O, in equilibrium with O₂ gas at 1000 K and 1 bar. Under the conditions that favour it least, it costs 4.49 eV more. Where the energy is below zero, the defect would form until it had moved the Fermi level.", "At a charge of 0 the defect can capture an electron from the conduction-band bottom, which frees 3.78 eV. Its luminescence isn't settled, since its levels aren't, so these numbers are only for information. The atoms then move, by 7.2 amu^½ Å in mass-weighted distance, and give 3.54 eV to phonons, so the emission peaks at 0.24 eV. Of that relaxation, 0.40 eV is the correction for the cell's size, mostly for the ions' polarisation beyond it. The motion and its forces are only those within the cell. By the forces that set off that motion, the phonons' mean energy is 62 meV, and so the Huang–Rhys factor is 57. That makes the band 1.10 eV wide at half its height in the cold, and 1.21 eV at 300 K. The two states' parabolas cross 0.00 eV up, which is the classical barrier to capture without light. Any error in HSE06's gap passes into these energies.", "At a charge of −2 at least one starting structure didn't settle, or rearranged the whole cell, and is left out. No run was made at a positive charge, since the search stops where PBEsol shows no level of the defect's own for more holes, so such a state isn't ruled out.", "These further numbers aren't settled. A state at a charge of −2 isn't counted, since the whole cell rearranged. If it is counted, then by r²SCAN's own states, at 0, −1 and −2, (0/−2) lies 2.08 eV above the valence-band top. The formation energy in mid-gap is then 0.80 eV, under the conditions of growth that favour the defect most.", "The remaining notes are on the crystal's structure and ground state.", "The crystal lies 48 meV per atom above another structure of this formula, a measured one (COD 1528988) in space group P2_1/c."]}, "run_times": {"this_property": ["Our DFT code, r²SCAN single point (6 atoms, 150 k-points): 5 s on 4 vCPUs (AMD EPYC).", "Our DFT code, HSE06 single point with band energies (6 atoms, 72 k-points, bands at 3 k-points): 16 s on 16 vCPUs (AMD EPYC).", "Our DFT code, r²SCAN single point with band energies (6 atoms, 256 k-points, bands at 4 k-points): 7 s on 4 vCPUs (AMD EPYC).", "Our DFT code, r²SCAN DFPT Γ-point phonons, permittivity and Born charges with their ground state (6 atoms, 150 k-points, further k-points of its own for the field's response): 28 s on 4 vCPUs (AMD EPYC).", "pydefect, finite-size charge corrections, 7 runs: 2 to 3 s each on 4 vCPUs, summing to 17 s.", "Its runs, timed or not, include those on the perfect crystal, and any on an element, but not those behind its hull of competing phases."]}}